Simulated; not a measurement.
{"formula": "Y3Ga5S12", "space_group": "Ia-3d", "property": "electric field gradients and quadrupole couplings", "method": {"name": "r²SCAN", "program": "dft", "known_error": "In our tests on 74 crystals, 83 quadrupole couplings of various elements lay typically 10% from the measured ones, and within 25% four times in five, though small ones can be far off."}, "notes": ["The gradients are for atoms at rest. Vzz is the tensor's principal value of largest size. A coupling is the size of eQVzz/h, for the isotope's tabulated quadrupole moment Q (Stone, IAEA, INDC(NDS)-0833, 2021). A site's number counts its element's sites in the structure's order.", "The remaining notes are on the crystal's structure and ground state.", "The gap in r²SCAN is typically 20 to 30% too narrow, by our tests."], "structure": {"cell": {"a": 14.974}, "sites": [["Y", "24c", 0.125, 0, 0.25], ["Ga", "16a", 0, 0, 0], ["Ga", "24d", 0.375, 0, 0.25], ["S", "96h", 0.0272, 0.0587, 0.6502]], "relaxed_in": "r²SCAN", "starting_structure": "a calculated one from the Alexandria database"}, "values": {"sites": {"Y": {"Vzz_1e21_V_per_m2": -2.38, "asymmetry": 0.55}, "Ga1": {"Vzz_1e21_V_per_m2": -0.54, "asymmetry": 0.0, "Vzz_axis": "along ⟨111⟩", "isotope": "69Ga", "quadrupole_coupling_size_MHz": 2.23, "highest_NQR_line_MHz": 1.12}, "Ga2": {"Vzz_1e21_V_per_m2": -1.81, "asymmetry": 0.0, "Vzz_axis": "along ⟨100⟩", "isotope": "69Ga", "quadrupole_coupling_size_MHz": 7.49, "highest_NQR_line_MHz": 3.74}, "S": {"Vzz_1e21_V_per_m2": 8.24, "asymmetry": 0.64, "isotope": "33S", "quadrupole_coupling_size_MHz": 13.8, "highest_NQR_line_MHz": 7.37}}}, "ground_state": {"method": "r²SCAN", "program": "dft", "energy_above_hull_meV_per_atom": 44, "magnetic_order": "none"}, "notes_on_the_results": {"notes": ["By Löwdin's projections, Ga1's p orbital along the axis of Vzz holds 0.58 electrons, and the two across it 0.57 each on average; Ga2's p orbital along the axis of Vzz holds 0.59 electrons, and the two across it 0.55 each on average. These counts move charge from anions to cations, so they compare only between sites with like neighbours, and to about 0.03 electron. In our tests an imbalance of under 0.2 electron followed the gradient poorly."]}, "run_times": {"this_property": ["r²SCAN single point with electric field gradients (80 atoms, 3×3×3 k-mesh): 27 s on 16 vCPUs (Intel Xeon).", "r²SCAN single point (80 atoms, 3×3×3 k-mesh): 55 s on 16 vCPUs (Intel Xeon).", "Together these used 22 vCPU-minutes."]}}